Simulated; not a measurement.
{"property": "adsorption energy", "adsorbate": "ZrCl4", "adsorbate_name": "zirconium tetrachloride", "adsorbate_formula": "Cl4Zr", "surface": "a free monolayer of WSe₂", "series": ["Adsorption of compounds of Zr on a free monolayer of WSe₂, changing the ligands", "Adsorption of the compounds MCl4 on a free monolayer of WSe₂, changing the central atom M", "Adsorption of ZrCl4 on layered materials, changing the material"], "definition": "The energy of the slab with one adsorbate, less those of the relaxed clean slab and the free adsorbate, so that a negative one means binding. It has no zero-point, thermal or spin–orbit term.", "method": "Plane-wave PAW DFT, with a dipole correction and Gaussian smearing of 0.01 eV, extrapolated to none. r²SCAN+rVV10 relaxed the slabs at a cutoff of 570 eV with a shifted 2×2 mesh. rev-vdW-DF2, RPBE-D3, HSE06-D3 and ωB97M-V are self-consistent single points on those structures, at 510 eV (570 for ωB97M-V). D3 is the dftd3 library's, with zero damping for RPBE and Becke–Johnson damping for HSE06. The free adsorbate is in a box, at Γ. The DFT code's cutoffs are the middle of a smooth edge, and its single points have its search for lower electronic states. The slab's runs have no spin, and that with the adsorbate was tested for a magnetic state.", "slab": "The sheet has the bulk crystal's lattice, and one atom is held so that it can't drift. Its cell has 32 Se and 16 W, and one adsorbate on one side, which is 0.66 per nm².", "search": "The learned potential PET-MAD with D3 and another learned potential proposed poses from 208 starts and 48 further moves. DFT took a few steps in 10 trials, and went on to relax 4. The search was for the whole molecule, and didn't look for its reactions, whose products may lie much lower. Starts were put in contact, so a barrier may lie between the gas and a structure here.", "known_errors": "Against 9 measured energies of hydrocarbons, N₂ and CO on graphite or graphene, r²SCAN+rVV10 passed our check. It missed them by 0.01 eV on average (3% of their mean), and changes between like cases by 0.02 eV (7%). The other methods' errors in the energies were 6% in rev-vdW-DF2 and 6% in RPBE-D3. None of those adsorbates had Cl or Zr, so this case counts as unchecked. In 76 adsorptions of molecules on silicon and, less often, its oxide and nitride, mostly weak ones, the mean differences from our values corrected to CCSD(T) were 8% (0.05 eV) for r²SCAN+rVV10, 10% for rev-vdW-DF2, 12% for ωB97M-V, 15% for RPBE-D3 and 17% for HSE06-D3. In 70 random cases, two searches that were at least as thorough as this one differed by over 0.05 eV in five (by up to 1.2 eV, or about 50%), and in a sixth only one of them found a minimum with the molecule whole. So a lower structure is missed in a few per cent or more. In 25 cases, 1.3 to 2 times the area moved the energy by 0.02 eV on average (1%), and 0.19 at most. In 27 cases on nine crystalline faces, a slab half as thick again moved it by 0.01 eV on average (1%) and 0.08 at most, but on rutile TiO₂(110) the thickness moved it by up to 0.3 eV (12%).", "adsorption_energy_eV": {"r²SCAN+rVV10": -0.46, "rev-vdW-DF2": -0.41, "RPBE-D3": -0.54, "HSE06-D3": -0.85, "ωB97M-V": -0.57}, "agreement": "The 5 functionals agree on the sign. They span 0.44 eV, or 96% of r²SCAN+rVV10's value.", "in_r²SCAN+rVV10": {"geometry": {"about": "A bond here is a distance within 0.4 Å of the sum of two covalent radii, or 0.3 Å with H.", "binding": "No atom of it is within bonding distance of the surface, and it has no ordinary hydrogen bond.", "pair_that_comes_nearest_to_a_bond_ang": {"adsorbate Zr to surface Se": 3.89}, "height_of_its_lowest_Cl_over_the_outermost_Se_ang": 3.23, "its_most_changed_bonds_free_and_adsorbed_ang": {"Zr–Cl": [[2.323, 2.328], [2.323, 2.328], [2.323, 2.319], [2.324, 2.328]]}, "largest_move_in_the_slab_but_for_H_ang": {"Se": 0.02}, "shortest_distance_to_its_periodic_images_ang": 9.33}, "parts_of_the_energy_eV": {"straining_the_slab": 0.0, "straining_the_adsorbate": 0.02, "joining_the_two_in_those_shapes": -0.48}, "rVV10's_term_within_the_whole_eV": -0.35, "bader_charges_e": {"net_on_the_adsorbate's_atoms": -0.02}, "dipole_of_the_free_adsorbate_debye": 0.01, "shift_of_the_vacuum_level_on_adsorption_eV": 0.08, "vibrations": {"about": "Harmonic and unscaled. The slab is fixed. Modes against the surface are rough, and those under 100 cm⁻¹ aren't listed.", "free_per_cm": [425, 423, 422, 373, 105, 104, 104], "adsorbed_per_cm": [419, 416, 416, 370, 113, 113, 102], "change_of_zero_point_energy_on_adsorption_eV": 0.01}, "structure": {"about": "In Å, from the slab's nearest atom, with z along the outward normal.", "cell_ang": [[13.2, 0.0, 0.0], [-6.6, 11.431, 0.0], [0.0, 0.0, 24.0]], "adsorbate": ["Zr -3.29 0.01 3.90", "Cl -5.22 1.13 3.24", "Cl -3.28 0.01 6.22", "Cl -3.29 -2.22 3.24", "Cl -1.36 1.13 3.23"], "nearest_atoms_of_the_slab": ["Se 0.00 0.00 0.00", "Se -1.65 -2.86 0.00", "Se -1.66 2.87 0.00", "Se -4.96 2.87 0.00", "Se -4.96 -2.86 0.00", "Se -6.61 0.00 0.00", "Se -3.31 0.00 0.01", "Se 1.64 2.86 0.00", "Se -3.31 -5.71 0.00", "Se -8.26 2.86 0.00"]}}, "orbital_levels_from_the_vacuum_eV": {"about": "A thin slab's edges differ from a thick crystal's, and may be those of either face. An empty level within 1.2 eV of the vacuum is left out.", "r²SCAN+rVV10": {"clean_slab_over_the_whole_zone": {"highest_filled": -5.35, "lowest_empty": -3.65}, "free_adsorbate": {"highest_filled": -8.67, "lowest_empty": -3.37}, "clean_slab_on_the_mesh": {"highest_filled": -5.4, "lowest_empty": -3.58}, "with_the_adsorbate_on_the_mesh": {"highest_filled": -5.49, "lowest_empty": -3.66, "shares_of_those_on_the_adsorbate": [0.0, 0.0]}}, "HSE06": {"clean_slab_over_the_whole_zone": {"highest_filled": -5.48, "lowest_empty": -3.44}, "free_adsorbate": {"highest_filled": -9.3, "lowest_empty": -3.11}, "clean_slab_on_the_mesh": {"highest_filled": -5.54, "lowest_empty": -3.36}, "with_the_adsorbate_on_the_mesh": {"highest_filled": -5.64, "lowest_empty": -3.46, "shares_of_those_on_the_adsorbate": [0.0, 0.0]}}}, "runs_below": "They are those on the slab with its adsorbate, and any that ran out of memory. The references' had like inputs, and are left out with their warnings. The first steps were stopped after six on purpose, which the DFT code can call a failure.", "run_times": ["relaxations with a learned potential, and not DFT (53 atoms): 16 s on one shared H100.", "search for poses with the learned potential PET-MAD-S 1.6.0 and D3 (53 atoms): 391 s on 16 vCPUs (AMD EPYC).", "r²SCAN+rVV10 first steps from several poses in the DFT code, 3 runs (53 atoms): 431 to 876 s each on 8 vCPUs (AMD EPYC).", "r²SCAN+rVV10 relaxation, 2 runs (53 atoms): 83 to 90 s each on 8 vCPUs (AMD EPYC, Intel Xeon).", "r²SCAN+rVV10 forces at displaced structures, for vibrations, in the DFT code (53 atoms): 2,447 s on 8 vCPUs (AMD EPYC).", "r²SCAN+rVV10 single point, 2 runs (53 atoms): 445 to 1,775 s each on 16 vCPUs (AMD EPYC, Intel Xeon).", "rev-vdW-DF2 and RPBE single points (53 atoms): 94 s on 8 vCPUs (AMD EPYC).", "HSE06 single point (53 atoms): 20 s on one H200.", "ωB97M-V single point (53 atoms): 55 s on one H200."]}